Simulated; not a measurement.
{"formula": "Sc2RuGeSi", "space_group": "C2/m", "property": "orbital make-up of the electronic states", "method": {"name": "r²SCAN, with Löwdin's projections of the states", "program": "our DFT code", "known_error": "In our tests on 61 crystals, our DFT code and VASP agreed within 0.05 eV on a centre and 1 point on a share nine times in ten, but another choice of orbitals often changes a share by 10 to 60% of itself, and typically moves a centre by 0.1 eV, or by 0.3 for an early metal's d and 0.7 for a metal's p."}, "notes": ["Our DFT code projects the states on free atoms' orbitals, made orthogonal by Löwdin's method, and our own script averages over energy, so counts and shares are approximate.", "A shell's centre is the mean energy of the middle 80% of its filled states, over all its element's atoms, and its marks are the means around their 10% and 90% points. Its count includes its share of the bonds, so a formally empty shell has one too.", "Energies are from the Fermi level, and states are counted down to −12 eV, or −17 for Sc 3d, Ge 4s, Ge 4p and Si 3p. A shell may have gaps between its marks, so its centre is a mean and needn't be a level. Weight in a distant band can pull a mark far out, and the centre too.", "Densities of states are of both spins, and are converged to about 5%, except beside narrow peaks and in dips. Those at the Fermi level are averaged over about 0.1 eV, so beside a steep edge they take in its tail.", "The rest of the states lies in shells that aren't named, such as most elements' outer s, or in no orbital, as between the atoms. Most metals' empty p shells aren't projected on, so their neighbours' counts and shares take in part of that weight.", "The d shell of Sc is wide enough to take in part of the neighbours' states, so its weight in the filled states and at the Fermi level can be too high."], "structure": {"cell": {"a": 10.114, "b": 4.068, "c": 9.608, "beta": 117.87}, "sites": [["Sc", "4i", 0.0026, 0, 0.1712], ["Sc", "4i", 0.1826, 0, 0.6138], ["Ru", "4i", 0.2677, 0, 0.1266], ["Ge", "4i", 0.4791, 0, 0.6225], ["Si", "4i", 0.3603, 0, 0.9365]], "relaxed_in": "r²SCAN", "starting_structure": "a calculated one, made by putting other elements into a structure from the Materials Project or the Crystallography Open Database and relaxing it with the learned potential PET-OMat"}, "values": {"filled_shells": {"Sc 3d": {"electrons_per_atom": 1.8, "centre_eV": -2.05, "lower_mark_eV": -6.1, "upper_mark_eV": -0.4}, "Ru 4d": {"electrons_per_atom": 7.5, "centre_eV": -2.68, "lower_mark_eV": -5.0, "upper_mark_eV": -0.9}, "Ge 4s": {"electrons_per_atom": 1.4, "centre_eV": -8.98, "lower_mark_eV": -10.5, "upper_mark_eV": -5.7}, "Ge 4p": {"electrons_per_atom": 3.2, "centre_eV": -2.88, "lower_mark_eV": -5.5, "upper_mark_eV": -1.1}, "Si 3p": {"electrons_per_atom": 2.9, "centre_eV": -3.71, "lower_mark_eV": -6.2, "upper_mark_eV": -1.1}}, "states_at_the_fermi_level_per_eV_per_atom": 0.52, "mean_states_per_eV_per_atom_in_ranges_from_the_fermi_level": {"−1.5 to 0 eV": 0.61, "−0.3 to 0 eV": 0.38, "0 to 0.3 eV": 0.58, "0 to 1.5 eV": 0.59}, "shares_at_the_fermi_level_percent": {"Sc 3d": 58, "Ru 4d": 19, "Si 3p": 8, "Ge 4p": 7, "Ge 4s": 1, "the rest": 7}, "states_at_the_fermi_level_per_eV_per_atom_of_its_element": {"Sc 3d": 0.76, "Ru 4d": 0.51, "Ge 4s": 0.016, "Ge 4p": 0.19, "Si 3p": 0.22}}, "ground_state": {"method": "r²SCAN", "program": "our DFT code", "energy_above_hull_meV_per_atom": 2, "magnetic_order": "none"}, "notes_on_the_results": {"notes": ["Within 1.5 eV of the Fermi level the density of states, per eV and atom and averaged over about 0.1 eV, is highest (0.84) at −1.35 eV. Within 1.5 eV of the Fermi level it is lowest (0.28) at −0.25 eV."]}, "run_times": {"this_property": ["Our DFT code, r²SCAN single point with density of states (10 atoms, 10×10×10 k-mesh, 18×18×18 k-mesh for the density of states): 97 s on 16 vCPUs (AMD EPYC)."]}}